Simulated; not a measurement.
{"formula": "TaCoSi", "space_group": "Pnma", "property": "Bader charges", "method": {"name": "r²SCAN, with Bader's analysis of the density", "program": "our DFT code", "known_error": "In our tests on over 100 crystals, our DFT code's and VASP's mean charges of an element differed by 0.01 e in the median, and by about 0.3 e at most, in perchlorates, where our DFT code's match a calculation with all the electrons."}, "notes": ["A Bader charge is not an oxidation state: in a salt it's usually smaller, and in an alloy it also counts how the atoms share the space.", "Our own script averages the atoms' charges, and gives any maximum of the density on a bond between two like atoms of a non-metal or metalloid to those atoms.", "Electrons between the atoms, as in an electride, count as an atom's unless the density has a maximum there.", "The values leave out spin–orbit coupling."], "structure": {"cell": {"a": 6.179, "b": 3.631, "c": 6.972}, "sites": [["Ta", "4c", 0.0193, 0.25, 0.1799], ["Co", "4c", 0.1404, 0.25, 0.564], ["Si", "4c", 0.2756, 0.25, 0.883]], "relaxed_in": "r²SCAN", "starting_structure": "a calculated one from the Materials Project"}, "values": {"mean_charges_e": {"Ta": 1.26, "Co": -0.67, "Si": -0.59}, "mean_basin_volumes_Å3": {"Ta": 13.4, "Co": 12.2, "Si": 13.4}}, "ground_state": {"method": "r²SCAN", "program": "our DFT code", "energy_above_hull_meV_per_atom": 0, "magnetic_order": "none"}, "run_times": {"this_property": ["Our DFT code, r²SCAN single point with Bader charges (12 atoms, 588 k-points): 25 s on 16 vCPUs (AMD EPYC)."]}}